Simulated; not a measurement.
{"formula": "Cu2Ga2Al", "space_group": "Pmmn", "property": "plasma frequency and Fermi velocity", "method": {"name": "r²SCAN", "program": "The DFT code and BoltzTraP2 26.3.1", "known_error": "In our tests on 28 metals, its plasma frequencies missed the measured ones by 13% in the median and were mostly too high, most of all in the magnets Fe and FeSn, at 1.7 and 2.6 times the measured."}, "notes": ["BoltzTraP2 interpolated the bands from 1014 irreducible k-points. The sums over the Fermi surface are at 300 K, without spin–orbit coupling. The plasma frequency is Drude's, unscreened. All electrons are taken to have one mean free path λ, which isn't calculated. Correlations that make electrons heavier are left out."], "structure": {"origin_choice": 2, "cell": {"a": 4.133, "b": 4.168, "c": 8.501}, "sites": [["Cu", "2a", 0.25, 0.25, 0.0038], ["Cu", "2a", 0.25, 0.25, 0.3359], ["Ga", "2b", 0.25, 0.75, 0.4978], ["Ga", "2b", 0.25, 0.75, 0.8223], ["Al", "2b", 0.25, 0.75, 0.1778]], "relaxed_in": "r²SCAN", "starting_structure": "a calculated one from the Alexandria database"}, "values": {"plasma_frequency_eV": 6.35, "rms_fermi_velocity_1e5_m_per_s": 10.4, "resistivity_times_mean_free_path_1e-16_ohm_m2": 13.8, "lowest_plasma_frequency_eV": 5.19, "highest_plasma_frequency_eV": 6.9, "resistivity_times_mean_free_path_along_best_axis_1e-16_ohm_m2": 12.0, "resistivity_times_mean_free_path_along_worst_axis_1e-16_ohm_m2": 18.0}, "ground_state": {"method": "r²SCAN", "program": "dft", "energy_above_hull_meV_per_atom": 35, "magnetic_order": "none"}, "notes_on_the_results": {"notes": ["The plasma frequency is 6.90 eV along a, 6.79 along b and 5.19 along c, with a root mean square of 6.35. On their own k-mesh, these sums have 0.21 states per eV and atom at the Fermi level.", "The resistivity times λ is 12.0 × 10⁻¹⁶ Ω m² along a, 12.6 along b and 18.0 along c, with a harmonic mean of 13.8.", "The remaining notes are on the crystal's structure and ground state.", "The crystal's relaxation began in space group P2_1/m with 10 atoms in the primitive cell, and ended within 0.03 Å of the higher symmetry of space group Pmmn."]}, "run_times": {"this_property": ["r²SCAN single point with band energies, 5 runs (10 atoms, 294 k-points): from 11 s (bands at 140 k-points) to 24 s (bands at 320 k-points) on 16 vCPUs (AMD EPYC), summing to 92 s.", "BoltzTraP2, band interpolation and Boltzmann transport, 3 runs (10 atoms, 6 bands): from 11 s (140 irreducible k-points) to 22 s (1,014 irreducible k-points) on 4 vCPUs (AMD EPYC), summing to 44 s.", "Together these used 27 vCPU-minutes."]}}